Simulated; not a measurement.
{"formula": "YMnSi", "space_group": "Pnma", "property": "relaxed structure and formation energy", "method": {"name": "r²SCAN", "program": "dft", "known_error": "On magnetic metals in our tests, it missed measured formation enthalpies by 0.08 eV per atom and volumes by 2% on average. Its competing phases and elements may have used one too. Put on one zero, their energies agreed within 0.13 meV per atom in nine of ten, but about one magnetic run in fifty ended in another state."}, "notes": ["A learned potential took the relaxation's first steps, and DFT finished it. No distortion of lower symmetry was looked for, except any that an order of spins or orbitals brings, so the crystal may be unstable against one.", "The hull is built from a list of measured and predicted phases of these elements, in the same method. Most of those were relaxed by a learned potential and then loosely by DFT, which in a few left the potential's cell as it was.", "In our tests the cohesive energies of 22 transition metals missed by 0.4 eV per atom on average, and a compound carries its elements' errors in proportion.", "The states at the Fermi level are averaged over about 0.1 eV.", "A non-collinear magnetic order, of which none was calculated, may be lower.", "r²SCAN can give a metal moments that are too large, or that the real one lacks, and can choose the wrong order.", "r²SCAN's large moments on Mn made several metals' volumes over 5% too large in our tests."], "values": {"formation_energy_eV_per_atom": -0.656, "energy_above_hull_meV_per_atom": 16, "cohesive_energy_eV_per_atom": 4.66, "band_gap_eV": 0.0, "states_at_fermi_level_per_eV_per_atom": 0.79, "unenhanced_sommerfeld_coefficient_mJ_per_K2_per_mol_of_atoms": 1.87, "density_g_per_cm3": 4.96, "volume_Å3_per_atom": 19.19, "magnetic_order": "antiferromagnetic", "kind_of_order_is_decided_in_this_method": true, "net_moment_μB_per_formula_unit": 0.0, "dimensions_of_bonding": 3, "is_polar": false, "nearest_neighbours_Å": {"Mn–Si": 2.55, "Y–Si": 2.98}, "neighbours": {"Y": "5 Si (4 at 2.98 and 1 at 3.00 Å), 6 Mn at 3.11 to 3.28 Å and 4 Y (2 at 3.60 and 2 at 3.65 Å)", "Mn": "4 Si (2 at 2.55, 1 at 2.58 and 1 at 2.76 Å), 2 Mn at 3.05 Å and 6 Y at 3.11 to 3.28 Å", "Si": "4 Mn (2 at 2.55, 1 at 2.58 and 1 at 2.76 Å) and 5 Y (4 at 2.98 and 1 at 3.00 Å)"}, "lowest_mixture_of_other_formulas": [{"formula": "Y3Mn2Si3", "space_group": "Cmcm", "share_of_atoms": 0.889, "formation_energy_eV_per_atom": -0.74, "structure_is_from": "our own calculations"}, {"formula": "Mn", "share_of_atoms": 0.111}], "energy_above_that_mixture_meV_per_atom": 1}, "structure": {"cell": {"a": 6.983, "b": 4.123, "c": 7.997}, "sites": [["Y", "4c", 0.018, 0.25, 0.1836], ["Mn", "4c", 0.1445, 0.25, 0.5619], ["Si", "4c", 0.2795, 0.25, 0.8864]], "relaxed_in": "r²SCAN", "before_relaxation": {"source": "a calculated one from the Materials Cloud three-dimensional crystals database, as copied in the data set Massive Atomic Diversity", "space_group": "Pnma", "cell": {"a": 6.903, "b": 4.072, "c": 7.382}, "sites": [["Y", "4c", 0.0037, 0.25, 0.1864], ["Mn", "4c", 0.1391, 0.25, 0.558], ["Si", "4c", 0.2923, 0.25, 0.8897]]}}, "notes_on_the_results": {"notes": ["The formation energy is relative to hcp Y (ferromagnetic in r²SCAN, unlike the real metal; the moments lower it by about 40 meV per atom), antiferromagnetic δ-Mn (lower in r²SCAN than its usual form) and diamond Si.", "The crystal lies 16 meV per atom above another structure of this formula, one from the Materials Project in space group P4/nmm. That structure has a formation energy of −0.673 eV per atom and 19.3 Å³ per atom, and is listed with 6 atoms in its primitive cell. On its own mesh of k-points, that structure's gap is zero in r²SCAN. The Materials Project or the COD lists a sample in that space group.", "The relaxed crystal is itself among the listed phases, one built by analogy."]}, "run_times": {"relaxation_and_ground_state": ["The learned potential PET-OMat, first guess at the structure, which DFT may not use (12 atoms): 10 s on 4 vCPUs (Intel Xeon).", "r²SCAN single point (12 atoms, 54 k-points, spin-polarised): 15 s on 4 vCPUs (AMD EPYC).", "r²SCAN single point, 22 runs (spin-polarised): from 8 s (12 atoms, 192 k-points, light settings) to 31 s (24 atoms, 180 k-points) on 16 vCPUs (AMD EPYC), summing to 5.3 min.", "r²SCAN relaxation, 4 runs (spin-polarised): from 24 s (12 atoms, 168 k-points, 8 steps) to 38 s (24 atoms, 90 k-points, 6 steps) on 16 vCPUs (AMD EPYC), summing to 2.1 min.", "r²SCAN single point with band energies (12 atoms, 360 k-points, bands at 184 k-points, spin-polarised): 48 s on 16 vCPUs (AMD EPYC).", "Together these used 2.2 vCPU-hours."]}}